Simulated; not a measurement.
{"film": "HfN", "face": "HfN(100)", "precursor": "HfBr4", "co_reactants": ["N2H4"], "about": "A calculated cycle of thermal atomic layer deposition (ALD), in growth on one face of the film itself, so it says nothing of nucleation on another material. Its values are calculated, and use a measurement only where they say so. The precursor and the process may never have been tried, and volatility wasn't calculated. * marks an adsorbed species, (g) a gas and (s) a solid. Formulas show which atoms are joined, and no multiple bonds.", "caveat": "In rev-vdW-DF2's tests of this slab with Cl, CO and an adatom, a finer k-mesh than the energies' moved an energy of adsorption by up to 0.02 eV (1.1%), a wider cell (where the site was the same) by 0.01 eV (0.6%), and more held layers by 0.07 eV (3.0%), where the percentages are of those energies' mean size. Its low work function can bring the program's warning of density in the vacuum, but 7.5 Å more vacuum moved the energies of NH₃, NH₂ and Br by at most 0.001 eV (0.1% of their binding). Vibrations are taken on a rigid slab, so by the reduced mass the stretch of a bond to one of its N, other than H's, can be a quarter or more too low.", "series": ["Thermal ALD on HfN(100) with N2H4, in which the metal's precursor changes", "Thermal ALD on HfN(100) from HfBr4, in which the co-reactant changes", "Thermal ALD from HfBr4 and N2H4, in which the film or its face changes"], "conditions": "HfBr4 at 10 Pa for 2 s, then N2H4 at 100 Pa for 10 s, each followed by 5 s in vacuum.", "method": {"slab": "The slab was cut from the crystal at rev-vdW-DF2's lattice (a = 4.529 Å), and is 6.9 Å thick, with its lowest 50% of atoms held and Hf and N outermost. In rev-vdW-DF2 it had the lowest surface energy of 6 endings with the film's own formula, of 6 low-index faces that aren't polar, each in its smallest cell.", "dft": "Plane-wave PAW DFT in our DFT code. Each adsorbed fragment and each step was calculated alone on a slab about 11 to 14 Å wide. Learned potentials proposed poses and paths, and rev-vdW-DF2 gave the structures and the adsorbates' harmonic vibrations. r²SCAN+rVV10, optB88-vdW and RPBE are single points on those. optB88-vdW is close kin to rev-vdW-DF2, so their agreement shows little. RPBE has no dispersion, and can leave a molecule unbound on those structures, which acts as a false barrier to its landing, so its kinetics means little for bulky precursors.", "network": "The steps were listed by rule: the loss of each ligand, the scissions of small fragments, chosen transfers of H and of ligands, and the ways to volatile products. A step outside that list may be faster. A metal complex or silane that any of our cycles doses is taken only in the pose in which it lands, even where a step makes it on the face. Some have a form that is lower by 0.2 to about 2 eV, so such a step can be far too slow. On a nitride the metal can also take one NH3, or a fragment of it, which may have fewer H as ligands leave. It keeps that while its other ligands leave in one assumed order. The metal and its N then join a nitride as at a kink, bare or with one adsorbed O, or in the further run with one halogen, and nitrides can grow in every run. No N bridges two adsorbed metal atoms, and the slab's own N can be bonded to, but leaves only by way of the solid. An amine or a hydrazine gives the metal N only by breaking on the face. For crowding, species with only N, H and the metal count as a co-reactant's, whichever reactant brought their N.", "rates": "Harmonic transition-state theory, on the adsorbates' own modes less a saddle's lowest, with those under 50 cm⁻¹ raised to that, and ideal gases with their full entropy. There's no tunnelling, and equivalent paths count once. Diffusion and a molecule's landing in its adsorbed state are assumed to have no barrier. An atom joins or leaves a solid, with no barrier, as a bare adatom. On a flat face a lone one usually lies well above the solid, so the last ligand may leave more easily at a real step or island. A metal atom can also do so with one of the face's O, as at a kink, and in a further run with one halogen. Either can give etching, which may or may not be real. Where DFT's layers of a compound film's own elements, or of Al or Zn, gather into islands, atoms also pass straight between those and the solids, which can speed etching as well as growth, though a step's values are a lone adatom's. Other atoms first have to leave theirs.", "simulation": "Our own mean-field rate equations, with 15 sites a nm² and nothing fitted to measurements, ran from the clean face for up to 100 cycles. Residues can go on building up for thousands, so even a growth that isn't marked as still changing may later fall, or stop. By-products never return, one with a metal, Si or B but no C or H leaves no faster than its vapour pressure in that functional allows (where it isn't also a reactant, and the calculated solids and 100 Pa of O2 can make it up; RPBE's is often many powers of ten above the others', and can give false etching), and the face keeps its structure. In a cycle, residues stay on top and block the face, and a solid that their chemical potentials favour is only noted. The precursor was also run by itself, on the steps that all its cycles on this face share, and once more with its metal's carbides, nitrides, oxides and phosphides free to grow and one atomic layer of the film within reach. Any carbon of its own can also become graphite, with no barrier, in a third such run, and in no other. In those three its own O, and its N except on a nitride, are crowded as its other fragments are. No other solid has a surface of its own, so the model can miss the growth of an oxide that ends a real window. The cycles ended sooner only where they repeated exactly, or were very slow to integrate. Any others are marked as still changing if their deposit varied by over 5% plus 0.005 atoms a nm² in the last 30, unless they swing. A swing's mean can depend on the time steps. The metal and each calculated compound of the film's two elements can grow, with no barrier to nucleation or to mixing, though a bare metal atom reaches a compound only through its pure solid, and one atomic layer of the earlier film can react in each cycle, or in the whole of a reactant's run by itself. Many windows rest on that depth. Bare foreign adatoms that are under 1e-20 a site name no solid, unless the face also holds islands of them, or bare carbon chains.", "crowding": "A fragment's binding weakens as in DFT's layers of it, or of one with the same two or more atoms other than H, and steeply beyond the densest, which a small cell can make too sharp for a large ligand. Any other, and NH3, is raised by the layer's spreading pressure times its van der Waals footprint, and if it's volatile by at most its binding. Any attraction in DFT's layers is left out, unless single atoms gather into islands. A gas with a calculated vapour pressure counts as volatile above 1e-4 Pa, a sharp switch that can itself start or stop the growth. Only this cycle's own layers lend their curves, so another cycle on this face may crowd the same fragment differently. A molecule that may lie on top of the layer takes almost no room, so one that evaporates slowly can pile up past a layer. A metal complex's saddle is raised as its reactants are, and any other by the mean of its two sides. There are no hydrogen bonds between unlike species, so NH3 and H2O are hindered too much. In 5678 of our rev-vdW-DF2 calculations of a fragment or a saddle in a layer of another, made after this rule was chosen, the mean rise was 0.52 eV, and 0.80 eV by this rule, whose mean error was 0.50 eV (77% of the rises' mean size). 40% of those layers were of O, CO, Cl or F, and 75% on pure metals. A full layer can jam, since a step's products need their whole size in it, which can give a false lack of growth. Growth can be very sensitive to those sizes: making one residue 7% smaller cut one cycle's a hundredfold, and giving fragments that differ only in H their own sizes, in place of one, moved some onsets by over 200 K, in several functionals alike. The model also assumes that H crowds only H, that bare metal atoms crowd only each other, that a co-reactant's own O, N, halogen, Si, B, Al or Zn species crowd only each other (but for O beside a halide or oxide precursor), and that all the rest crowd each other. In DFT's layers those groups do crowd each other. The assumption stands in for a real layer's defects and for reactions on top of it, so the groups' amounts can add up to more than a real face holds. One further run has a single group."}, "checks_against_measurements": ["This model missed our pass mark against published processes (70% of each outcome right, and temperatures within 50 K, better than guessing their median and 75% in order). So did an earlier version, whose cases guided its changes. It ran at its own doses, on flat faces, and is fitted to no case, but wasn't built blind to any. Growth counted, self-limited or not, at any temperature that the paper tried, unless one foreign solid stayed favoured. The figures are rev-vdW-DF2's. Its new cases are too few for a pass. Of 6 processes that grew the metal, it grew it in 3, but all of those are just old cases with one more dose. In 6 that grew an oxide or a nitride, it grew no metal, but nothing else either. For 7 precursors, its temperatures of decomposition were a mean 219 K from the published ones (42% of the absolute temperature; +162 K with its sign), or 120 K (23%; +40 K) if their carbon can become graphite, against 85 K for guessing their median. Many of the published ones are only upper bounds, and one is disputed. On the old cases, which are no test of the changes, it grew the metal in 19 of the 24 that did (RPBE in 4, and rev-vdW-DF2 in 2 if every adsorbate crowds every other), and wrongly in 3 of the 11 that didn't. It was off by 78 K (16%; +58 K) in 18 lowest reported temperatures of growth, against 47 K for guessing, and by 267 K (50%; +255 K) in 8 of decomposition, or 126 K (24%; +37 K) with graphite, against 86 K. Temperatures outside 50 to 650 °C count as those ends, and without graphite 9 of the 15 precursors didn't decompose below 650 °C. Most of the processes that grew the metal burn the ligands of Ru, Rh or Ir, and none confirms the model's growth from a chloride, or of a silicide or an aluminide.", "The model also missed our pass mark on published processes for Co, Cu, Ni, Pt, W and four nitrides, with no silicide or aluminide among them. They were listed beforehand, but the model was then changed after runs on closely related cycles, and a few weren't calculated. In rev-vdW-DF2 it grew the metal in 13 of 15 that did (7 if every adsorbate crowds every other, and 4 in RPBE), though two of those were only a Cu precursor's own decomposition. The count stayed at 13 until more of nitrogen's steps were added, which made it 14, but that came after these results had been seen, so the gain is no test. It grew the metal in just 2 of 12 more that had been set aside as poorer tests. It grew a conducting nitride in 2 of 10 that did, and only from 450 °C. Of 28 that gave an oxide, another nitride or nothing, it wrongly grew the conductor in 11 (4 with that crowding), and nothing in 14. With O₂ or O₃ as the only co-reactant, all 12 processes of Co, Cu, Ni and W really gave oxides, but it gave the metal in 7. It was off by a mean 122 K (23% of the absolute temperature; +89 K with its sign) in 11 lowest reported temperatures of growth, most of all on the nitrides, against 79 K for guessing their median. In 11 temperatures of decomposition, many only bounds and none on Cu or Ni, it was off by 264 K (51%; +264 K), or 135 K (26%; +84 K) with graphite, against 66 K. Those figures count as 650 °C the 2 that didn't grow below that, and the 7 that didn't decompose (1 with graphite).", "Against the tabulated enthalpies of 26 whole reactions of 12 precursors (halides, carbonyls and RuO₄), for each molecule of precursor, the mean absolute error was 1.57 eV (47% of the mean size) in rev-vdW-DF2, 1.59 (47%) in r²SCAN+rVV10, 1.94 (57%) in optB88-vdW and 1.76 (52%) in RPBE. Every one was too far uphill in every method, so the methods' spread doesn't show this error. VASP repeated three of them in all but RPBE, and was a further 0.05 to 0.36 eV uphill (2% to 13% of the error). In rev-vdW-DF2, 93 differences between them of over 0.3 eV (5.1 on average) were 15% off, and 95% had the right sign. So rev-vdW-DF2 missed our pass mark (0.5 eV and 15%). For 3 that burn two precursors' ligands, the mean absolute error was 5.53 eV (8.9% of the mean size) in rev-vdW-DF2, 4.46 (7.1%) in r²SCAN+rVV10, 5.67 (9.1%) in optB88-vdW and 4.88 (7.8%) in RPBE. So rev-vdW-DF2 missed our pass mark (the same).", "Against 15 barriers of small molecules on Ru, Rh, Ir and NiAl, derived from measurements (three are those of functionals that match molecular beams, one of them RPBE), the mean absolute error was 0.41 eV (46% of the mean size) in rev-vdW-DF2, 0.50 (55%) in r²SCAN+rVV10, 0.35 (39%) in optB88-vdW and 0.16 (18%) in RPBE. On average rev-vdW-DF2 put the 7 from the gas 0.56 eV (77%) too low, the 5 splittings on the surface 0.29 eV (31%) too low and the 3 recombinations 0.28 eV (22%) too high. In rev-vdW-DF2, 29 differences between them of over 0.2 eV (0.87 on average) were 58% off, and 86% had the right sign. So rev-vdW-DF2 missed our pass mark (0.2 eV and 25%, with differences under 50% off and 85% right in sign). RPBE met it. Trends between faces are barely tested. No measured case had a halogen, a precursor or a large ligand, or was on Mo or a silicide.", "Against 9 binding energies of H, O and small molecules on Ru, Rh and Ir, derived from measurements, the mean absolute error was 0.33 eV (29% of the mean size) in rev-vdW-DF2, 0.49 (43%) in r²SCAN+rVV10, 0.33 (29%) in optB88-vdW and 0.29 (25%) in RPBE. In rev-vdW-DF2, all of them were too strong. RPBE's error is mostly that of NH₃ and two alkanes, which it binds too weakly or not at all. In rev-vdW-DF2, 7 differences between them of over 0.2 eV (0.61 on average) were 25% off, and 100% had the right sign. So rev-vdW-DF2 missed our pass mark (0.2 eV and 25%, with differences under 50% off and 85% right in sign). Trends between faces are barely tested. No measured case had a halogen, a precursor or a large ligand, or was on Mo or a compound."], "this_network": {"fragments": 51, "steps": {"with a saddle": 82, "with no saddle on their lowest proposed path": 3, "with an estimated top": 24, "dropped, since a fragment of theirs falls apart by itself": 2, "left out for want of a value": 2}, "layers": 7, "left_out": ["Hf(NH2)Br4* + H* → Hf(NH2)Br3* + HBr*", "Hf(NH2)Br2* + H* → Hf(NH2)Br* + HBr*"]}, "how_steps_are_given": "Each functional's list is the reaction energy and the barrier (electronic, in eV), and log10 of the rate constant per second at 200, 300 and 400 °C. All are for the bare face, and count from reactants that lie apart, so crowding changes them. A rate is the constant times each reactant's coverage, and a landing's is for one site at its dose's pressure. The bonds and the prefactor are rev-vdW-DF2's, and the prefactor goes with the electronic barrier at 300 °C. The lists of fastest steps rank only scissions, chosen transfers and desorption, and not additions or most other reverse steps, which may be faster.", "cycle": {"simulation": "rev-vdW-DF2's at 425 °C", "outcome": "self-limited growth, off the film's composition", "its last cycle's balance for each Hf atom, to two figures, without traces but with side reactions, which an endless supply of gas can make huge": "HfBr4(g) + 8.2e+06 N2H4(g) → 0.33 Hf3N4(s) + 0.37 NHNH(g) + 1.2e+06 H2(g) + 3.2e+06 N2(g) + 4 HBr(g) + 1e+07 NH3(g)", "route": "One closed route along that cycle's net flows, for one unit of Hf3N4. Others run beside it, so its net reaction needn't be the balance.", "net": {"reaction": "3 HfBr4(g) + 9/2 N2H4(g) → Hf3N4(s) + 3/2 N2(g) + 12 HBr(g) + 2 NH3(g)", "electronic energy, and free energy at 200, 300 and 400 °C with each gas at 1 bar, in eV": {"rev-vdW-DF2": [1.92, -4.34, -5.29, -6.25], "r²SCAN+rVV10": [2.16, -4.09, -5.05, -6.01], "optB88-vdW": [2.1, -4.15, -5.11, -6.07], "RPBE": [3.98, -2.27, -3.23, -4.19]}, "agreement": "The functionals agree on the sign at 300 °C, where they differ by up to 2.06 eV, or 44% of its mean size."}, "doses": [{"dose": "HfBr4", "sum": "3 HfBr4(g) → 3 HfBr4*", "steps": [{"step": "HfBr4(g) → HfBr4*", "times": "3", "rev-vdW-DF2": [-4.48, 0.0, 3.6, 3.5, 3.5], "r²SCAN+rVV10": [-5.15, 0.0, 3.6, 3.5, 3.5], "optB88-vdW": [-4.65, 0.0, 3.6, 3.5, 3.5], "RPBE": [-2.61, 0.0, 3.6, 3.5, 3.5]}]}, {"dose": "N2H4", "sum": "3 HfBr4* + 9/2 N2H4(g) → Hf3N4(s) + 3/2 N2(g) + 12 HBr(g) + 2 NH3(g)", "steps": [{"step": "N2H4(g) → N2H4*", "times": "9/2", "rev-vdW-DF2": [-1.44, 0.0, 5.2, 5.1, 5.1], "r²SCAN+rVV10": [-1.6, 0.0, 5.2, 5.1, 5.1], "optB88-vdW": [-1.5, 0.0, 5.2, 5.1, 5.1], "RPBE": [-0.61, 0.0, 5.2, 5.1, 5.1]}, {"step": "N2H4* → NH2NH* + H*", "times": "9/2", "rev-vdW-DF2": [-0.71, 0.67, 7.0, 8.0, 8.7], "r²SCAN+rVV10": [-1.02, 0.65, 7.3, 8.2, 8.9], "optB88-vdW": [-0.89, 0.71, 6.6, 7.7, 8.4], "RPBE": [-0.9, 0.72, 6.5, 7.6, 8.4], "bonds_at_the_saddle": "N–H 1.39 Å", "log10_prefactor": 13.9}, {"step": "NH2NH* → NHNH* + H*", "times": "3/2", "rev-vdW-DF2": [-0.29, 1.02, 3.6, 5.1, 6.3], "r²SCAN+rVV10": [-0.49, 1.08, 2.9, 4.6, 5.8], "optB88-vdW": [-0.43, 0.99, 3.8, 5.3, 6.4], "RPBE": [-0.38, 1.09, 2.8, 4.5, 5.7], "bonds_at_the_saddle": "N–H 1.54 Å", "log10_prefactor": 14.1}, {"step": "NH2NH* → NH2* + NH*", "times": "3", "rev-vdW-DF2": [-1.36, 0.67, 7.0, 8.2, 9.0], "r²SCAN+rVV10": [-1.69, 0.71, 6.6, 7.8, 8.7], "optB88-vdW": [-1.54, 0.59, 7.9, 8.9, 9.6], "RPBE": [-1.55, 0.64, 7.4, 8.5, 9.3], "bonds_at_the_saddle": "N–N 1.89 Å", "log10_prefactor": 14.1}, {"step": "NHNH* → NHN* + H*", "times": "3/2", "rev-vdW-DF2": [0.34, 1.3, 0.6, 2.8, 4.3], "r²SCAN+rVV10": [0.17, 1.33, 0.3, 2.5, 4.1], "optB88-vdW": [0.23, 1.3, 0.7, 2.8, 4.4], "RPBE": [0.28, 1.33, 0.4, 2.6, 4.1], "bonds_at_the_saddle": "N–H 1.61 Å", "log10_prefactor": 14.2}, {"step": "NHN* → N2* + H*", "times": "3/2", "rev-vdW-DF2": [-0.25, 0.89, 5.3, 6.6, 7.6], "r²SCAN+rVV10": [-0.19, 0.91, 5.1, 6.5, 7.5], "optB88-vdW": [-0.29, 0.9, 5.2, 6.6, 7.5], "RPBE": [-0.56, 0.93, 4.9, 6.3, 7.3], "bonds_at_the_saddle": "N–H 1.42 Å", "log10_prefactor": 14.5}, {"step": "N2* → N2(g)", "times": "3/2", "rev-vdW-DF2": [0.69, 0.69, 8.0, 9.2, 9.9], "r²SCAN+rVV10": [0.78, 0.78, 7.1, 8.4, 9.3], "optB88-vdW": [0.75, 0.75, 7.4, 8.7, 9.5], "RPBE": [0.34, 0.34, 11.7, 12.2, 12.5], "log10_prefactor": 15.2}, {"step": "2 NH2* → NH3* + NH*", "rev-vdW-DF2": [1.08, 1.08, 3.5, 5.6, 7.1], "r²SCAN+rVV10": [1.15, 1.15, 2.7, 5.0, 6.6], "optB88-vdW": [1.06, 1.06, 3.7, 5.8, 7.3], "RPBE": [0.8, 0.8, 6.5, 8.1, 9.2], "bonds_at_the_saddle": "N–H 1.41 Å, N–H 1.25 Å", "log10_prefactor": 15.1}, {"step": "HfBr4* + NH* → Hf(NH)Br4*", "times": "3", "rev-vdW-DF2": [-0.94, 1.04, 1.1, 3.0, 4.4], "r²SCAN+rVV10": [-0.95, 1.15, -0.1, 2.1, 3.6], "optB88-vdW": [-0.91, 1.06, 0.9, 2.9, 4.2], "RPBE": [-1.0, 1.08, 0.7, 2.7, 4.1], "bonds_at_the_saddle": "Hf–N 3.06 Å", "log10_prefactor": 12.2}, {"step": "Hf(NH)Br4* → Hf(NH)Br3* + Br*", "times": "3", "rev-vdW-DF2": [-0.66, 0.39, 8.3, 9.0, 9.5], "r²SCAN+rVV10": [-0.73, 0.43, 7.8, 8.6, 9.2], "optB88-vdW": [-0.67, 0.37, 8.5, 9.2, 9.6], "RPBE": [-0.61, 0.37, 8.5, 9.2, 9.7], "bonds_at_the_saddle": "Hf–Br 4.38 Å", "log10_prefactor": 12.4}, {"step": "Hf(NH)Br3* → Hf(NH)Br2* + Br*", "times": "3", "rev-vdW-DF2": [0.63, 0.71, 5.3, 6.6, 7.5], "r²SCAN+rVV10": [0.63, 0.75, 4.8, 6.2, 7.2], "optB88-vdW": [0.61, 0.69, 5.6, 6.8, 7.7], "RPBE": [0.4, 0.66, 5.9, 7.1, 7.9], "bonds_at_the_saddle": "Hf–Br 4.28 Å", "log10_prefactor": 12.8}, {"step": "Hf(NH)Br2* → HfNBr2* + H*", "times": "3", "rev-vdW-DF2": [0.05, 1.01, 2.9, 4.6, 5.7], "r²SCAN+rVV10": [-0.16, 0.9, 4.1, 5.6, 6.6], "optB88-vdW": [-0.08, 0.99, 3.1, 4.7, 5.9], "RPBE": [-0.08, 1.03, 2.7, 4.4, 5.6], "bonds_at_the_saddle": "N–H 1.38 Å", "log10_prefactor": 13.5}, {"step": "HfNBr2* → HfNBr* + Br*", "times": "3", "rev-vdW-DF2": [0.44, 0.88, 3.5, 5.1, 6.2], "r²SCAN+rVV10": [0.28, 0.82, 4.1, 5.6, 6.7], "optB88-vdW": [0.34, 0.8, 4.3, 5.8, 6.8], "RPBE": [0.23, 0.88, 3.4, 5.1, 6.2], "bonds_at_the_saddle": "Hf–Br 3.55 Å", "log10_prefactor": 12.8}, {"step": "HfNBr* → HfN* + Br*", "times": "3", "rev-vdW-DF2": [0.37, 0.52, 6.8, 7.8, 8.5], "r²SCAN+rVV10": [0.4, 0.6, 6.0, 7.1, 7.9], "optB88-vdW": [0.34, 0.51, 7.0, 7.9, 8.6], "RPBE": [0.25, 0.52, 6.9, 7.8, 8.5], "bonds_at_the_saddle": "Hf–Br 4.14 Å", "log10_prefactor": 12.4}, {"step": "HfN* → HfN(s), as at a kink, with no saddle by assumption", "times": "3", "reaction_energy_eV": {"rev-vdW-DF2": -3.27, "r²SCAN+rVV10": -3.31, "optB88-vdW": -3.12, "RPBE": -2.89}}, {"step": "NH2* + NH* → NH3* + N*", "rev-vdW-DF2": [1.4, 1.4, -1.7, 1.1, 3.0], "r²SCAN+rVV10": [1.51, 1.51, -2.9, 0.1, 2.2], "optB88-vdW": [1.45, 1.45, -2.3, 0.6, 2.6], "RPBE": [1.52, 1.52, -2.9, 0.0, 2.1], "bonds_at_the_saddle": "N–H 1.44 Å, N–H 1.26 Å", "log10_prefactor": 13.4}, {"step": "3 HfN(s) + N* → Hf3N4(s)", "reaction_energy_eV": {"rev-vdW-DF2": -1.29, "r²SCAN+rVV10": -1.35, "optB88-vdW": -1.24, "RPBE": -0.97}}, {"step": "NH3* → NH3(g)", "times": "2", "rev-vdW-DF2": [1.07, 1.07, 4.5, 6.3, 7.5], "r²SCAN+rVV10": [1.17, 1.17, 3.4, 5.4, 6.7], "optB88-vdW": [1.11, 1.11, 4.1, 5.9, 7.2], "RPBE": [0.59, 0.59, 9.6, 10.5, 11.1], "log10_prefactor": 15.7}, {"step": "Br* + H* → HBr(g)", "times": "12", "note": "No minimum was found for HBr*, whose pieces stand for it.", "rev-vdW-DF2": [2.94, 2.94, -16.1, -10.7, -6.9], "r²SCAN+rVV10": [3.49, 3.49, -22.0, -15.6, -11.1], "optB88-vdW": [3.17, 3.17, -18.5, -12.7, -8.7], "RPBE": [2.7, 2.7, -13.5, -8.6, -5.1], "log10_prefactor": 15.1}]}]}, "competing_reactions": {"fastest_steps_of_each_reactant_and_ligand": {"HfBr4*": [{"step": "HfBr4* → HfBr3* + Br*", "rev-vdW-DF2": [0.69, 0.99, 2.4, 4.3, 5.6], "r²SCAN+rVV10": [0.51, 0.91, 3.2, 4.9, 6.1], "optB88-vdW": [0.62, 0.94, 3.0, 4.7, 5.9], "RPBE": [0.38, 0.91, 3.2, 4.9, 6.1], "bonds_at_the_saddle": "Hf–Br 3.88 Å", "log10_prefactor": 12.9}, {"step": "HfBr4* + H* → HfBr3* + Br* + H*", "note": "No minimum was found for HBr*, whose pieces stand for it.", "rev-vdW-DF2": [0.69, 3.23, -20.3, -14.3, -10.1], "r²SCAN+rVV10": [0.51, 3.64, -24.6, -17.9, -13.2], "optB88-vdW": [0.62, 3.33, -21.3, -15.1, -10.8], "RPBE": [0.38, 3.28, -20.8, -14.7, -10.5], "bonds_at_the_saddle": "Hf–Br 3.67 Å, Br–H 1.59 Å", "log10_prefactor": 14.1}, {"step": "HfBr4* → HfBr4(g)", "rev-vdW-DF2": [4.48, 4.48, -28.8, -20.6, -14.9], "r²SCAN+rVV10": [5.15, 5.15, -35.9, -26.5, -19.9], "optB88-vdW": [4.65, 4.65, -30.5, -22.1, -16.2], "RPBE": [2.61, 2.61, -8.8, -4.2, -0.9], "log10_prefactor": 18.8}], "N2H4*": [{"step": "N2H4* → 2 NH2*", "rev-vdW-DF2": [-2.72, 0.23, 11.7, 12.0, 12.2], "r²SCAN+rVV10": [-3.13, 0.28, 11.2, 11.6, 11.9], "optB88-vdW": [-2.89, 0.19, 12.2, 12.4, 12.6], "RPBE": [-2.78, 0.22, 11.8, 12.1, 12.3], "bonds_at_the_saddle": "N–N 1.69 Å", "log10_prefactor": 14.0}, {"step": "N2H4* → NH2NH* + H*", "values": "as above"}, {"step": "N2H4* → N2H4(g)", "rev-vdW-DF2": [1.44, 1.44, 2.5, 5.0, 6.8], "r²SCAN+rVV10": [1.6, 1.6, 0.9, 3.7, 5.6], "optB88-vdW": [1.5, 1.5, 2.0, 4.6, 6.4], "RPBE": [0.61, 0.61, 11.4, 12.4, 13.0], "log10_prefactor": 17.7}]}, "the_precursor_alone": {"about": "One dose and purge of the precursor on the clean face at 400 °C, in rev-vdW-DF2's simulation.", "gases_given_off_less_taken_up_per_nm2": {"HfBr4(g)": -2.2}, "left_on_each_nm2": {"HfBr4*": 2.2}, "one_of_its_routes": "HfBr4(g) → HfBr4*", "steps": [{"step": "HfBr4(g) → HfBr4*", "values": "as above"}]}, "by_thermodynamics": {"about": "Each reactant's most favourable overall reaction by itself or with the film, whatever its rate, among the calculated solids and this network's gases, by rev-vdW-DF2's free energy at 300 °C.", "HfBr4": "none", "N2H4": {"reaction": "6 HfN(s) + N2H4(g) → 2 Hf3N4(s) + 2 H2(g)", "electronic energy, and free energy at 200, 300 and 400 °C with each gas at 1 bar, in eV": {"rev-vdW-DF2": [-2.04, -2.77, -2.83, -2.89], "r²SCAN+rVV10": [-2.75, -3.48, -3.53, -3.6], "optB88-vdW": [-2.42, -3.15, -3.21, -3.27], "RPBE": [-1.13, -1.86, -1.92, -1.98]}, "agreement": "The functionals agree on the sign at 300 °C, where they differ by up to 1.61 eV, or 56% of its mean size."}}, "decomposition_in_the_gas": {"method": "Single points in Gaussian bases in our DFT code, on PBE0-D3(BJ) structures, for the single steps that a search with the learned potential OrbMol-v2 found likeliest. Saddles have transition-state theory's rates, and bonds that break without one a ceiling, from rejoining at every collision. The rates are for 10 Pa of the vapour in 100 Pa of N2, and are forward ones alone, so less is lost where the products rejoin. Surfaces, chains and routes of several steps aren't counted, and can be far faster. Against 5 measured rates of silanes' and aluminium alkyls' eliminations at high pressure, the rates were off by a mean factor of 18.1 in ωB97M-V, 19.8 in PBE0-D3(BJ) and 86.0 in r²SCAN-D4. As free-energy barriers, in ωB97M-V, 8 differences between them of over 0.2 eV (0.68 on average) were 29% off, and 100% had the right sign. So ωB97M-V missed our pass mark (tenfold, with differences under 50% off and 85% right in sign). No transition metal's rate was checked, nor the slowing at low pressure. These rates aren't in the simulation.", "HfBr4": {"fastest_at_400_°C": "HfBr4 → HfBr3 + Br", "log10 of a ceiling on the calculated channels' forward rate per second at 200, 300 and 400 °C": {"ωB97M-V": [-29.3, -21.4, -16.1], "PBE0-D3(BJ)": [-30.2, -22.1, -16.7], "r²SCAN-D4": [-30.7, -22.6, -17.0], "ωB97M(2)": [-30.9, -22.7, -17.1], "CCSD(T)": [-30.8, -22.6, -17.1]}}, "N2H4": {"fastest_at_400_°C": "N2H4 → 2 NH2", "doubts": ["The total lacks N2H4 → NHNH + H2, which has no rate but may be faster."], "log10 of a ceiling on the calculated channels' forward rate per second at 200, 300 and 400 °C": {"ωB97M-V": [-16.7, -11.6, -8.0], "PBE0-D3(BJ)": [-16.1, -11.1, -7.6], "r²SCAN-D4": [-13.5, -9.0, -5.9], "ωB97M(2)": [-16.8, -11.7, -8.1], "CCSD(T)": [-15.6, -10.7, -7.3]}}}}, "simulated_growth": {"about": "Simulated every 25 °C. Growth is the metal's atoms a nm² in the last cycle, and counts from 0.15. It's unlimited, as in chemical vapour deposition, if it's over 30 or if a dose of the precursor by itself still deposits over a quarter as much after 200 to 1,900 s of it, on the shared steps, which lack any traps or routes that this cycle's add. That deposit may then still be changing, by tenfold or more. What one reactant deposits otherwise is named at about that share, and etching is a net loss of the metal. Such rates assume an endless supply of gas. Self-limited growth needn't be saturated, since the cycle may clear the residues that stop a reactant by itself. A window is where growth is self-limited, the metal's share of the deposit is within 9 at.% of the film's, the precursor doesn't go on depositing with its residues, and no foreign solid is named. One is named only if it's favoured at the end of every dose (in unlimited growth, of the precursor's), among the elements and the incomplete set of compounds, nearly all binary, that were calculated. The face also has to hold over one atom a nm² of each of its foreign elements, even if only in whole ligands, so a solid may be favoured within a window too. Of several, the one that gains most for each of its atoms is named, though another may be more stable. Where the cycles swing, and no solid passes that test in all of them, one that passes it in over half of them is named. Here a deposit with over 7 N for 6 Hf is off the film's composition too, since Hf3N4 would otherwise count as HfN. All four functionals put every checked deposition from a halide, a carbonyl or RuO4 too far uphill, by about half of its enthalpy's mean size, so a lack of growth, or etching, may be false even where they agree.", "doubt": "On a nitride the model has only some of the states through which a real cycle may run, and the metal has to lose its halogens and organic ligands before it joins the film. That can decide the outcome, so a lack of growth may be false. In rev-vdW-DF2 a deposit of another composition grows at 425 to 475 and 575 to 650 °C, which doesn't count as the film. At 425 °C the solids gain 1.3 N for each Hf. Near or below the simulated amounts of NH2*, DFT's layers rebuild the face or react, so their saturation is unsure, and a real face may go on reacting.", "rev-vdW-DF2": {"outcomes": {"50 to 400 °C": "no growth of HfN", "425 to 475 °C": "self-limited growth, off the film's composition", "500 to 550 °C": "no growth of HfN", "575 to 650 °C": "self-limited growth, off the film's composition"}, "°C": [100, 150, 200, 250, 300, 350, 400], "Hf in a cycle": [0, 0, 0, 0, 0, 0.026, 0.11], "N in a cycle": [0, 0, 0, 0, 0, 0.034, 0.15], "Hf from the precursor alone": [0, 0, 0, 0, 0, 0, 0], "at_400_°C_where_the_cycles_give_no_growth": {"left_on_each_nm2": {"HfNBr3*": 1.8, "Br*": 1.1}, "most_limiting_step": "HfNBr* → HfN* + Br*, in the dose and purge of N2H4. Its barrier on the bare face is 0.52 eV. Made ten times faster both ways, it raises the growth a few cycles later from 0.11 to 0.24, the most of 31 tried that pile up no residue. Over the last 20 of 200 more cycles the mean growth is 0.24 with that haste, and 0.11 without."}}, "r²SCAN+rVV10": {"outcomes": {"50 to 500 °C": "no growth of HfN", "525 to 625 °C": "self-limited growth, off the film's composition", "650 °C": "no growth of HfN"}, "°C": [100, 150, 200, 250, 300, 350, 400], "Hf in a cycle": [0, 0, 0, 0, 0, 0, 0], "N in a cycle": [0, 0, 0, 0, 0, 0, 0], "Hf from the precursor alone": [0, 0, 0, 0, 0, 0, 0], "at_400_°C_where_the_cycles_give_no_growth": {"left_on_each_nm2": {"NH*": 1.5, "Hf(NH)Br4*": 1.3, "HfNBr3*": 0.94, "NH2*": 0.12}, "most_limiting_step": "Br* + H* → HBr(g), in the dose and purge of N2H4. Its barrier on the bare face is 3.49 eV. Made ten times faster both ways, it raises the growth a few cycles later from 0.0016 to 0.0053, the most of 31 tried that pile up no residue. Over the last 20 of 200 more cycles the mean growth is 0.009 with that haste, and 0.0018 without."}}, "optB88-vdW": {"outcomes": {"50 to 425 °C": "no growth of HfN", "450 to 500 °C": "self-limited growth, off the film's composition", "525 to 625 °C": "no growth of HfN", "650 °C": "self-limited growth, off the film's composition"}, "°C": [100, 150, 200, 250, 300, 350, 400], "Hf in a cycle": [0, 0, 0, 0, 0, 0.0087, 0.035], "N in a cycle": [0, 0, 0, 0, 0, 0.012, 0.047], "Hf from the precursor alone": [0, 0, 0, 0, 0, 0, 0], "at_400_°C_where_the_cycles_give_no_growth": {"left_on_each_nm2": {"Br*": 3.2, "HfNBr3*": 1.3, "NH*": 0.092}, "most_limiting_step": "Br* + H* → HBr(g), in the dose and purge of N2H4. Its barrier on the bare face is 3.17 eV. Made ten times faster both ways, it raises the growth a few cycles later from 0.035 to 0.15, the most of 30 tried that pile up no residue. Over the last 20 of 200 more cycles the mean growth is 0.15 with that haste, and 0.035 without."}}, "RPBE": {"outcomes": {"50 to 450 °C": "no growth of HfN", "475 to 650 °C": "self-limited growth, off the film's composition"}, "°C": [100, 150, 200, 250, 300, 350, 400], "Hf in a cycle": [0, 0, 0, 0, 0.017, 0.016, 0.037], "N in a cycle": [0, 0, 0, 0, 0.023, 0.021, 0.049], "Hf from the precursor alone": [0, 0, 0, 0, 0, 0, 0], "at_400_°C_where_the_cycles_give_no_growth": {"left_on_each_nm2": {"Br*": 4.8, "NH*": 0.51}, "most_limiting_step": "Br* + H* → HBr(g), in the dose and purge of N2H4. Its barrier on the bare face is 2.70 eV. Made ten times faster both ways, it raises the growth a few cycles later from 0.037 to 0.18, the most of 24 tried that pile up no residue. Over the last 20 of 200 more cycles the mean growth is 0.18 with that haste, and 0.037 without."}}, "rev-vdW-DF2, if every adsorbate crowds every other": {"50 to 275 °C": "no growth of HfN", "300 to 650 °C": "self-limited growth, off the film's composition"}, "rev-vdW-DF2, if a metal atom can join or leave the film with one halogen, as at a kink": {"50 to 350 °C": "no growth of HfN", "375 to 475 °C": "self-limited growth, off the film's composition", "500 to 550 °C": "no growth of HfN", "575 to 650 °C": "self-limited growth, off the film's composition"}}, "one_simulated_cycle": {"about": "Cycle 13 of rev-vdW-DF2's simulation at 425 °C, on each nm². Only the largest amounts are given.", "doses": [{"dose": "HfBr4", "gases_given_off_less_taken_up": {"HfBr4(g)": -0.25}, "left_after_its_purge": {"Br*": 2.1, "HfNBr3*": 1.4, "HfBr4*": 0.25}, "change_in_solids": {"HfN(s)": 0.057}}, {"dose": "N2H4", "gases_given_off_less_taken_up": {"NH3(g)": 2500000, "N2H4(g)": -2000000, "N2(g)": 790000, "H2(g)": 310000, "HBr(g)": 1.0, "NHNH(g)": 0.092}, "left_after_its_purge": {"Br*": 1.9, "HfNBr3*": 1.4}, "change_in_solids": {"Hf3N4(s)": 0.082, "HfN(s)": -0.054}}]}, "simulated_window_up_to_400_°C": {"rev-vdW-DF2": "none", "r²SCAN+rVV10": "none", "optB88-vdW": "none", "RPBE": "none", "agreement": "No functional has one.", "rev-vdW-DF2, if every adsorbate crowds every other": "none", "rev-vdW-DF2, if the steps whose tops weren't found have no barrier": "none", "rev-vdW-DF2, if a metal atom can join or leave the film with one halogen, as at a kink": "none"}}